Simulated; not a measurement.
{"formula": "Co5Pt7", "space_group": "Cm", "property": "electric field gradients and quadrupole couplings", "method": {"name": "r²SCAN", "program": "dft", "known_error": "These runs use the DFT code's usual PAW data, as the ground state did."}, "notes": ["The gradients are for atoms at rest. Vzz is the tensor's principal value of largest size. A coupling is the size of eQVzz/h, for the isotope's tabulated quadrupole moment Q (Stone, IAEA, INDC(NDS)-0833, 2021). A site's number counts its element's sites in the structure's order.", "Spin–orbit coupling is left out, which can move the gradients at and beside Pt. In our tests it moved some heavy elements' by next to nothing, and Bi's in Bi₂Se₃ by over half.", "The gradients are those of the magnetic state, whose order, uneven filling of the orbitals or slight distortion can give a site a gradient or an asymmetry that the structure's symmetry forbids. Where it makes a site's atoms differ, the largest is given. An NQR line leaves out the hyperfine field of that order, which would split it.", "The remaining notes are on the crystal's structure and ground state.", "r²SCAN puts the magnetic metals Cr, Fe and Co too low in energy beside many of their compounds, so one that has been made can seem unstable, most of all where that element is among its competing phases.", "r²SCAN can give a metal moments that are too large, or that the real one lacks, and can choose the wrong order."], "caution": "Some of these results are doubtful; see the notes after them.", "structure": {"cell": {"a": 11.295, "b": 3.819, "c": 8.528, "beta": 116.19}, "sites": [["Co", "2a", 0, 0, 0], ["Co", "2a", 0.0718, 0, 0.7607], ["Co", "2a", 0.1746, 0, 0.5193], ["Co", "2a", 0.4141, 0, 0.7548], ["Co", "2a", 0.8354, 0, 0.517], ["Pt", "2a", 0.2523, 0, 0.2719], ["Pt", "2a", 0.3373, 0, 0.0049], ["Pt", "2a", 0.504, 0, 0.5255], ["Pt", "2a", 0.5885, 0, 0.2692], ["Pt", "2a", 0.6544, 0, -0.004], ["Pt", "2a", 0.7564, 0, 0.7538], ["Pt", "2a", 0.9193, 0, 0.2638]], "relaxed_in": "r²SCAN", "starting_structure": "a calculated one from the Alexandria database"}, "values": {"sites": {"Co1": {"Vzz_1e21_V_per_m2": 2.43, "asymmetry": 0.5, "isotope": "59Co", "quadrupole_coupling_size_MHz": 24.6, "highest_NQR_line_MHz": 5.15}, "Co2": {"Vzz_1e21_V_per_m2": -4.07, "asymmetry": 0.91, "isotope": "59Co", "quadrupole_coupling_size_MHz": 41.3, "highest_NQR_line_MHz": 8.06}, "Co3": {"Vzz_1e21_V_per_m2": -4.11, "asymmetry": 0.5, "isotope": "59Co", "quadrupole_coupling_size_MHz": 41.7, "highest_NQR_line_MHz": 8.7}, "Co4": {"Vzz_1e21_V_per_m2": -3.02, "asymmetry": 0.43, "isotope": "59Co", "quadrupole_coupling_size_MHz": 30.7, "highest_NQR_line_MHz": 6.45}, "Co5": {"Vzz_1e21_V_per_m2": 3.35, "asymmetry": 0.23, "isotope": "59Co", "quadrupole_coupling_size_MHz": 34.0, "highest_NQR_line_MHz": 7.25}, "Pt1": {"Vzz_1e21_V_per_m2": 5.35, "asymmetry": 0.1, "Vzz_axis": "at 37° to its shortest bond (to Co)"}, "Pt2": {"Vzz_1e21_V_per_m2": 4.63, "asymmetry": 0.26, "Vzz_axis": "along a"}, "Pt3": {"Vzz_1e21_V_per_m2": -5.07, "asymmetry": 0.42, "Vzz_axis": "at 52° to its shortest bond (to Co)"}, "Pt4": {"Vzz_1e21_V_per_m2": 6.05, "asymmetry": 0.95, "Vzz_axis": "at 39° to its shortest bond (to Co)"}, "Pt5": {"Vzz_1e21_V_per_m2": -1.44, "asymmetry": 0.07, "Vzz_axis": "towards a neighbouring Pt"}, "Pt6": {"Vzz_1e21_V_per_m2": -6.22, "asymmetry": 0.3, "Vzz_axis": "at 52° to its shortest bond (to Co)"}, "Pt7": {"Vzz_1e21_V_per_m2": -5.77, "asymmetry": 0.19, "Vzz_axis": "along b"}}}, "ground_state": {"method": "r²SCAN", "program": "dft", "energy_above_hull_meV_per_atom": 44, "magnetic_order": "ferromagnetic"}, "notes_on_the_results": {"notes": ["At Pt5, a coarser mesh of k-points changes the gradient by 13%.", "By Löwdin's projections in the DFT code, Pt4's d orbitals hold 9.01 electrons, and dxy + dx²−y² − (dxz + dyz)/2 − dz² is −0.05, with z along the axis of Vzz; Pt6's d orbitals hold 9.03 electrons, and dxy + dx²−y² − (dxz + dyz)/2 − dz² is +0.02, with z along the axis of Vzz; Pt7's d orbitals hold 9.01 electrons, and dxy + dx²−y² − (dxz + dyz)/2 − dz² is +0.06, with z along the axis of Vzz. These counts move charge from anions to cations, so they compare only between sites with like neighbours, and to about 0.03 electron. A positive imbalance makes Vzz more positive, but uneven p orbitals, which aren't counted, often outweigh it.", "The gradient at Pt1, Pt2, Pt3, Pt4, Pt5, Pt6 and Pt7 is what is left of large parts that cancel.", "At Co1, Co2, Co3, Co4 and Co5, a coarser mesh of k-points may change the gradient by up to a quarter, or by 0.04 × 10²¹ V/m² where it is small.", "We haven't compared a gradient at Pt1, Pt2, Pt3, Pt4, Pt5, Pt6 and Pt7 with measurement, so the known error doesn't cover it.", "Where the asymmetry is near 1, Vzz's sign and axis say little."]}, "run_times": {"this_property": ["r²SCAN single point with electric field gradients (12 atoms, 1,152 k-points, spin-polarised): 3.0 min on 16 vCPUs (Intel Xeon).", "r²SCAN single point with electric field gradients on a coarser k-mesh as a check (12 atoms, 525 k-points, spin-polarised): 2.0 min on 16 vCPUs (Intel Xeon).", "r²SCAN single point, with its SCF unconverged (12 atoms, 648 k-points, spin-polarised): 7.9 min on 16 vCPUs (AMD EPYC).", "r²SCAN single point (12 atoms, 648 k-points, spin-polarised): 6.6 min on 32 vCPUs (AMD EPYC).", "Together these used 7.0 vCPU-hours."]}}